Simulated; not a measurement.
{"formula": "Li5MoBr8", "space_group": "Cmmm", "property": "effective masses", "method": {"name": "r²SCAN+U without spin–orbit coupling or phonons, as the bare bands' conductivity masses, averaged over each edge's carriers at 300 K", "program": "The DFT code and BoltzTraP2 26.3.1"}, "notes": ["A carrier's mass is the harmonic mean over directions.", "The distance to the next band is the least at one k-point, among the states within 0.1 eV of the edge.", "The masses are averaged over magnetic domains.", "The moments are held in their order, which a real crystal may have lost at 300 K. Another order, even of nearly the same energy, can halve or double a heavy mass.", "Values are capped at 50 mₑ. A heavier mass is only rough, and the interpolation's noise can make it far too light.", "These masses can depend strongly on the U, and with the same U two codes differed by a quarter in one of our tests. Real carriers in such a crystal may hop as small polarons, which are left out.", "The remaining notes are on the crystal's structure and ground state.", "The gap in r²SCAN+U may be too narrow, but a U on Mo or W can also open a gap in a crystal that is really a metal.", "r²SCAN+U can choose the wrong magnetic order, or give one to a crystal that really has none."], "caution": "Some of these results are doubtful; see the notes after them.", "structure": {"cell": {"a": 7.788, "b": 10.944, "c": 7.785}, "sites": [["Li", "2a", 0, 0, 0], ["Li", "8m", 0.25, 0.25, 0.2311], ["Mo", "2d", 0, 0, 0.5], ["Br", "4i", 0, 0.2483, 0], ["Br", "4j", 0, 0.2406, 0.5], ["Br", "8o", 0.2382, 0, 0.2603]], "relaxed_in": "r²SCAN+U (U = 2.7 eV on Mo)", "starting_structure": "a calculated one, made by putting other elements into a structure from the Materials Project or the Crystallography Open Database and relaxing it with the learned potential PET-OMat"}, "values": {"electron_mass_mₑ": 26, "electron_masses_by_direction_mₑ": {"along c": 19, "along a": 19, "along b": "over 50"}, "electron_density_of_states_mass_mₑ": 17, "effective_density_of_conduction_states_at_300_K_per_cm3": 1.8e+21, "distance_to_the_next_conduction_band_of_its_spin_eV": 0.0, "hole_mass_mₑ": 22, "hole_masses_by_direction_mₑ": {"along a": 12, "along c": 23, "along b": "over 50"}, "hole_density_of_states_mass_mₑ": 14, "effective_density_of_valence_states_at_300_K_per_cm3": 1.4e+21, "distance_to_the_next_valence_band_of_its_spin_eV": 0.03}, "ground_state": {"method": "r²SCAN+U", "program": "dft", "energy_above_hull_meV_per_atom": 0, "magnetic_order": "antiferromagnetic", "kind_of_order_is_decided_in_this_method": false}, "notes_on_the_results": {"notes": ["Electrons: 19.1 mₑ along c, 19.4 along a and 93 along b, with a harmonic mean of 26.2. Their density-of-states mass, with all bands and valleys, is 17.3 mₑ. At the edge's own wavevector, the next band of its spin lies 0.11 eV higher. Among the states within 0.1 eV of the edge, that vertical distance falls to zero.", "Holes: 11.7 mₑ along a, 23.0 along c and 110 along b, with a harmonic mean of 21.6. Their density-of-states mass, with all bands and valleys, is 14.4 mₑ. At the edge's own wavevector, the next band of its spin lies 0.16 eV lower. Among the states within 0.1 eV of the edge, that vertical distance falls to about 0.03 eV.", "The magnetic cell is twice as large as the crystal's primitive cell. That folds the bands, so the next band can be the same one, brought from another wavevector.", "The remaining notes are on the crystal's structure and ground state.", "The magnetic order is undecided, since the lowest states are too close to rank with confidence.", "The gap depends on the order: in r²SCAN+U and on the same k-points, another state, with a net moment of 3.0 μB per formula unit, has a gap that is 0.28 eV narrower."], "on_the_method": {"known_error": "We have no test on magnets or on bands as narrow as its electrons' and holes', whose masses depend strongly on the functional and the U, and whose real carriers often hop as small polarons."}}, "run_times": {"this_property": ["r²SCAN+U single point with band energies, 4 runs (28 atoms, 64 k-points, spin-polarised): from 69 s (bands at 30 k-points) to 2.9 min (bands at 320 k-points) on 16 vCPUs (Intel Xeon), summing to 7.7 min.", "BoltzTraP2, band interpolation and Boltzmann transport (28 atoms, 20 bands, 192 irreducible k-points): 4 s on 4 vCPUs (AMD EPYC).", "Together these used 2.1 vCPU-hours."]}}